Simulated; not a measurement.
{"formula": "BaZnTe2O7", "space_group": "Ama2", "property": "surface energy and band edges", "of": {"face": "(0 5 1)", "terminations": ["2 O (out of TeO3), with Te (out of TeO2) at 0.82 Å, 2 O at 0.92 Å, BaZn at 1.01 Å, O at 2.10 Å, Te at 2.22 Å, O (out of 3 O) at 2.45 Å and TeO3 at 2.87 Å beneath it as cut", "2 O (out of 3 O), with Te at 0.91 Å, Zn at 1.07 Å, BaO2 at 1.22 Å, 2 O (out of TeO2) at 1.70 Å, O at 2.26 Å, TeO (out of TeO3) at 2.43 Å and 3 O at 2.86 Å beneath it as cut"]}, "method": {"name": "r²SCAN on a slab", "program": "dft"}, "notes": ["The cut isn't flat, but goes round some atoms.", "The cut breaks 18.1 Ba–O (2.80 to 2.99 Å) and 1.8 Te–O (1.96 to 2.02 Å) bonds per nm², for the two new faces together.", "The slab's two sides differ, so its energy and stress are their means, and any pair of numbers is in the order of the terminations.", "The slab is bare and stoichiometric. A learned potential (PET-OMat) chose its cut.", "The values leave out spin–orbit coupling.", "The remaining notes are on the crystal's structure and ground state.", "The gap of an oxide of Zn, Cd, In or tetravalent Sn in r²SCAN is often half the real one."], "caution": "Some of these results are doubtful; see the notes after them.", "structure": {"cell": {"a": 5.56, "b": 15.405, "c": 7.323}, "sites": [["Ba", "4b", 0.25, 0.2105, 0], ["Zn", "4b", 0.25, 0.1152, 0.4838], ["Te", "4b", 0.25, 0.4223, 0.7385], ["Te", "4b", 0.25, 0.4266, 0.2547], ["O", "4a", 0, 0, 0.1287], ["O", "4b", 0.25, 0.3654, 0.4985], ["O", "4b", 0.25, 0.4841, 0.9669], ["O", "8c", 0.006, 0.1443, 0.6894], ["O", "8c", 0.0061, 0.3442, 0.8092]], "relaxed_in": "r²SCAN", "starting_structure": "a measured one from the Crystallography Open Database", "slab": {"atoms": 132, "thickness_A": 17.0, "surface_cell": {"a": 5.56, "b": 19.86, "gamma": 90.0}}}, "values": {"mean_surface_energy_J_per_m2": null, "ionisation_energy_eV": null, "electron_affinity_eV": null}, "ground_state": {"method": "r²SCAN", "program": "dft", "energy_above_hull_meV_per_atom": 0, "magnetic_order": "none"}, "notes_on_the_results": {"notes": ["As cut, the slab has an electric field inside, from a polar cut or from charge that passes between its sides, and it wasn't relaxed. Another termination of this face needn't have one. Such a field tilts a slab's levels, and makes its energy depend on its thickness. So its figures are unreliable, and none is given as a value."], "on_the_method": {"known_error": "None applies, since it gives no value."}}, "run_times": {"this_property": ["The learned potential PET-OMat, first guess at the structure, which DFT may not use (22 atoms): 14 s on 4 vCPUs (AMD EPYC).", "The learned potential PET-OMat, screening and relaxations of candidate slabs, 5 runs (at most 128 atoms): from 71 s (1 face) to 9.6 min (13 faces) on 16 vCPUs, summing to 20 min.", "r²SCAN relaxation in a fixed cell, 2 runs (9 k-points, cell with vacuum): 26 s (44 atoms, 7 steps) and 39 s (66 atoms, 5 steps) on 16 vCPUs (AMD EPYC).", "r²SCAN single point, 7 runs: from 18 s (22 atoms, 48 k-points) to 55 s (44 atoms, 12 k-points, cell with vacuum) on 4 vCPUs (AMD EPYC), summing to 3.6 min.", "r²SCAN single point, 15 runs: from 28 s (66 atoms, 12 k-points, cell with vacuum) to 8.7 min (132 atoms, 30 k-points, cell with vacuum) on 16 vCPUs (AMD EPYC), summing to 38 min.", "r²SCAN single point with band energies (66 atoms, 12 k-points, bands at 22 k-points, cell with vacuum): 69 s on 16 vCPUs (AMD EPYC).", "r²SCAN single point with band energies, 2 runs (22 atoms, bands at 1 k-point): 13 s (32 k-points) and 20 s (36 k-points) on 4 vCPUs (AMD EPYC).", "HSE06 single point with band energies (22 atoms, 36 k-points, bands at 2 k-points): 51 s on 16 vCPUs (AMD EPYC).", "HSE06 single point (44 atoms, 6 k-points, cell with vacuum): 70 s on 16 vCPUs (AMD EPYC).", "Together these used 17 vCPU-hours.", "These runs were for 6 cuts of its faces together."]}}